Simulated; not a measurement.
{"formula": "YIr4B4", "space_group": "P4_2/n", "property": "Bader charges", "method": {"name": "r²SCAN, with Bader's analysis of the density", "program": "our DFT code", "known_error": "In our tests on over 100 crystals, our DFT code's and VASP's mean charges of an element differed by 0.01 e in the median, and by about 0.3 e at most, in perchlorates, where our DFT code's match a calculation with all the electrons."}, "notes": ["A Bader charge is not an oxidation state: in a salt it's usually smaller, and in an alloy it also counts how the atoms share the space.", "Our own script averages the atoms' charges, and gives any maximum of the density on a bond between two like atoms of a non-metal or metalloid to those atoms.", "Electrons between the atoms, as in an electride, count as an atom's unless the density has a maximum there.", "The values leave out spin–orbit coupling."], "values": {"mean_charges_e": {"Y": 1.89, "Ir": -0.63, "B": 0.16}, "mean_basin_volumes_Å3": {"Y": 14.6, "Ir": 17.8, "B": 7.2}}, "structure": {"origin_choice": 2, "cell": {"a": 7.604, "c": 3.961}, "sites": [["Y", "2a", 0.25, 0.25, 0.25], ["Ir", "8g", 0.0894, 0.6408, 0.1378], ["B", "8g", 0.0274, 0.9072, 0.1396]], "relaxed_in": "r²SCAN", "starting_structure": "a calculated one from the Materials Project"}, "ground_state": {"method": "r²SCAN", "program": "our DFT code", "energy_above_hull_meV_per_atom": 0, "magnetic_order": "none"}, "run_times": {"this_property": ["Our DFT code, r²SCAN single point with Bader charges (18 atoms, 400 k-points): 21 s on 16 vCPUs (AMD EPYC)."]}}